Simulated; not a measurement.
{"formula": "Sr3Mg4Pd4", "space_group": "Immm", "property": "optical response and colour of a metal", "method": {"name": "r²SCAN", "program": "dft", "known_error": "In our tests on 21 metals, its reflectance near 633 nm missed the measured one by 4 percentage points in the median, but by 19 to 28 in copper, TiN and AuAl₂, and in an earlier test by 38 in VN."}, "notes": ["The spectrum is that of independent particles, without local fields or spin–orbit coupling. The free electrons' damping isn't calculated, but taken as 0.1 eV. The transitions between bands are smeared by 0.1 eV, and their lifetimes, which would smooth peaks and dips, are left out.", "A reflectance is a flat surface's at normal incidence, and the colour is that of its mirror reflection in daylight. They and ε are means over polarisations. The film is free-standing and has that mean ε, and the sunlight is AM1.5G. The sphere is far smaller than the wavelength, and a value for a range is a mean over photon energy.", "The lowest plasmon is taken as the first energy at which ε₁ rises through zero with an ε₂ under 2, or under 5 if that zero is sharp. The strongest peak of energy loss can lie far higher."], "values": {"unscreened_plasma_energy_of_free_electrons_eV": 3.95, "least_unscreened_plasma_energy_over_polarisations_eV": 3.11, "polarisation_of_plasmon_and_onset": "along b", "lowest_plasmon_eV": 6.85, "interband_onset_eV": null, "reflectance_percent": {"450 nm": 53, "550 nm": 60, "633 nm": 65, "650 nm": 66}, "permittivity_at_633_nm": {"ε1": -8.5, "ε2": 11}, "interband_ε2": {"0.5 eV": 70, "0.75 eV": 38, "1 eV": 37, "1.25 eV": 28, "1.5 eV": 18, "2 eV": 10, "3 eV": 6.9, "5 eV": 2.3}, "plasmonic_quality_−ε1/ε2_at_633_nm": 0.79, "colour_CIELAB": {"L*": 82, "a*": 2, "b*": 7, "C*": 7}, "sunlight_absorbed_by_an_opaque_piece_percent": 34, "daylight_through_a_10_nm_film_percent": 39, "width_of_hyperbolic_range_eV": 0.0, "absorption_of_a_small_sphere_in_water_um2_per_um3": {"400 to 700 nm": 30, "700 to 1350 nm": 4.9}, "mean_interband_ε2_from_800_to_2500_nm": 35}, "structure": {"cell": {"a": 4.403, "b": 7.921, "c": 14.859}, "sites": [["Sr", "2a", 0, 0, 0], ["Sr", "4j", 0.5, 0, 0.3812], ["Mg", "8l", 0, 0.3069, 0.3248], ["Pd", "4h", 0, 0.1798, 0.5], ["Pd", "4i", 0, 0, 0.2222]], "relaxed_in": "r²SCAN", "starting_structure": "a calculated one from the Alexandria database"}, "ground_state": {"method": "r²SCAN", "program": "dft", "energy_above_hull_meV_per_atom": 38, "magnetic_order": "none"}, "notes_on_the_results": {"notes": ["The free electrons' plasma energy is 3.95 eV (3.9 along a, 4.6 along b and 3.1 along c). The plasmon is given for light polarised along b, where the crystal conducts best. With the transitions between bands, the lowest plasmon lies at 6.85 eV, where that polarisation's ε₁ rises through zero and ε₂, with the free electrons' part, is 1.5. By axis, the lowest plasmons are: 7.45 eV along a, 6.85 eV along b and 7.07 eV along c.", "For light polarised along b, the ε₂ of the transitions between bands is already over 1 at 0.3 eV, the lowest energy that is looked at, so no onset is given. A clear window, in which it stays under 1 just above the plasmon, is looked for only where the plasmon lies under 5 eV.", "At 633 nm, depending on the polarisation, it reflects 65% along a, 68% along b and 62% along c, a contrast of 6 points.", "The absorption of a small sphere of it in water has no strong, clear peak between 0.5 and 5 eV, but rises to 171 μm² per μm³ by 5 eV. The sphere's plasmon needs ε₁ near −3.5 and a small ε₂.", "From 6.85 eV to 7.45 eV, ε₁ is negative for one polarisation and positive for another, and that is the widest of several such stretches. But to count as hyperbolic it has to be larger in size than ε₂ in both, and no such range is 0.05 eV wide. Within that stretch it comes nearest at 7.12 eV, where ε is −0.32 + 1.7i along a, 0.29 + 1.5i along b and 0.08 + 1.4i along c."]}, "run_times": {"this_property": ["r²SCAN single point with independent-particle optics (11 atoms, 240 k-points, 60-point k-mesh for the optics, 181 bands, k·p interpolation between the k-points): 2.0 min on 4 vCPUs (AMD EPYC)."]}}